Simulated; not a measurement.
{"material": "amorphous In₃₆Zn₃₆Sn₂₈ oxide", "nominal_atomic_percent": {"In": 14.63, "O": 59.35, "Sn": 11.38, "Zn": 14.63}, "how_its_cells_were_made": "The learned potential PET-MAD-S 1.6 cooled 6 melts of about 96 atoms (starting temperature 3100 to 3900 K) at 75 to 240 K/ps, with its pressure corrected to DFT's, to 45% of their starting temperature, and then to 300 K in a few ps. VASP, in r²SCAN+rVV10 without spin, then relaxed each glass's atoms and volume at 0 K. Springs kept the hot anions from pairing. So fast a quench leaves more disorder than a real glass has, and the composition may really crystallise or unmix.", "cells": 6, "density": {"method": "The volume that VASP's r²SCAN+rVV10 gave after the learned potential's quench.", "known_error": "It was 4% from the measured density (root mean square) in 45 oxide glasses and dense films.", "g_per_cm3": 6.39}, "thermal_conductivity": {"method": "Calculated by the harmonic theory of Allen and Feldman, in r²SCAN+rVV10 without spin, by our plane-wave PAW DFT code. That relaxed each cell's atoms again at its volume, to 0.003 eV/Å, and found its force constants by perturbation theory, at 500 eV and Γ. They were interpolated to 4×4×4 wavevectors, with the long-ranged forces of the Born charges. A mode's diffusivity sums its couplings to the others by the heat flux, and we gave that sum's delta function a Gaussian's standard deviation of 1 to 1.1 meV, which is four spacings of the lower half of the modes. The modes have Bose–Einstein statistics, and the structure is frozen at every temperature. Anharmonicity, the long free paths of sound waves, any electrons' heat and a film's interfaces are left out.", "known_error": "It usually reads low, and it failed its check on films. For about 55 bulk oxide glasses at room temperature, it gave a median 0.8 of the measured value, and 0.65 to 1.1 for eight in ten. About a quarter of those were measured as diffusivities, which we multiplied by our own heat capacities. For 19 oxide and nitride films the median was 0.8 too, but that range was 0.5 to 1.6, and it predicted the changes between one laboratory's films no better than assuming none. In–Zn and In–Ga–Zn oxides read 0.45 to 0.75, and no oxide of Hf or Zr could be checked. Other temperatures are nearly unchecked, and the cold values can be much lower still, as Si₃N₄'s was at 100 K.", "numerical_tests": "In tests on three to fourteen oxide cells each, other k-points, a higher cutoff or HSE06 moved the value at 300 K by under 2%. Twice the atoms moved Al₂O₃'s by 2%, and SiO₂'s by −1 ± 8%. VASP's force constants, with our own sum, agreed within 3% in two cells.", "at_300_k_w_per_m_k": 0.777, "its_standard_error_over_the_cells": 0.02, "by_cell_at_300_k_w_per_m_k": {"1": 0.727, "2": 0.757, "3": 0.777, "4": 0.827, "5": 0.816, "6": 0.759}, "thermal_diffusivity_at_300_k_mm2_per_s": 0.306, "by_temperature_w_per_m_k": {"100 K": 0.444, "150 K": 0.579, "200 K": 0.671, "250 K": 0.734, "300 K": 0.777, "400 K": 0.83, "500 K": 0.858, "600 K": 0.875}}, "minimum_thermal_conductivity": {"method": "Cahill and Pohl's formula, for comparison, with the speeds of sound from Voigt's averages of VASP's r²SCAN+rVV10 elastic constants. For those a learned potential proposed how the ions follow a strain.", "known_error": "For about 75 oxides and nitrides, the value at 300 K was a median 1.0 times the measured one, and 0.7 to 1.6 for eight in ten. Such cells' Young's moduli average about a fifth under the measured ones, so the speeds are probably a tenth low.", "longitudinal_and_transverse_speeds_km_per_s": [4.96, 2.52], "at_300_k_w_per_m_k": 0.91, "at_high_temperature_w_per_m_k": 1.0}, "thermodynamics": {"method": "Our harmonic sums over the same r²SCAN+rVV10 modes of our DFT code, at constant volume.", "known_error": "They weren't checked against measurements. They leave out anharmonicity, expansion, the glass transition and the configurational entropy.", "heat_capacity_j_per_g_k": {"100 K": 0.181, "150 K": 0.26, "200 K": 0.321, "250 K": 0.366, "300 K": 0.397, "400 K": 0.437, "500 K": 0.459, "600 K": 0.472}, "vibrational_entropy_at_300_k_j_per_k_and_mole_of_atoms": 22.1, "zero_point_energy_mev_per_atom": 61.9}, "vibrations": {"method": "Our sums over the same harmonic r²SCAN+rVV10 modes and Allen–Feldman diffusivities of our DFT code, with the cells pooled. A participation ratio is 1 where all atoms share a mode's energy equally.", "known_error": "They weren't checked against measurements. In four cells of various glasses, VASP's wavenumbers agreed within about 5 cm⁻¹ (root mean square). So small a cell describes the lowest band poorly, and overstates a localised mode's participation ratio.", "columns": ["per cent of the modes", "their mean diffusivity in mm²/s", "per cent of the conductivity at 300 K", "their mean participation ratio at Γ", "per cent of the infrared intensity at Γ, by the Born charges of every cell"], "by_wavenumber_per_cm": {"0 to 50": [1.9, 0.788, 6.4, 0.18, 0.3], "50 to 100": [9.8, 0.449, 18.0, 0.29, 1.3], "100 to 150": [12.3, 0.397, 19.8, 0.33, 2.3], "150 to 200": [9.8, 0.371, 14.3, 0.37, 4.5], "200 to 250": [8.7, 0.287, 9.5, 0.37, 4.5], "250 to 300": [7.3, 0.198, 5.2, 0.35, 7.6], "300 to 350": [6.2, 0.191, 4.0, 0.28, 12.0], "350 to 400": [6.1, 0.21, 4.1, 0.24, 13.6], "400 to 450": [6.3, 0.229, 4.3, 0.25, 15.0], "450 to 500": [6.5, 0.246, 4.4, 0.25, 12.2], "500 to 550": [6.3, 0.243, 3.8, 0.25, 9.6], "550 to 600": [6.1, 0.215, 3.0, 0.22, 6.5], "600 to 650": [5.2, 0.179, 1.9, 0.18, 5.1], "650 to 700": [4.4, 0.122, 1.0, 0.12, 2.9], "700 to 750": [2.3, 0.064, 0.2, 0.07, 2.0], "750 to 800": [0.5, 0.029, 0.0, 0.04, 0.5], "800 to 850": [0.1, 0.001, 0.0, 0.03, 0.0]}}, "dielectric_response": {"method": "Perturbation theory in r²SCAN+rVV10 by our DFT code, on a shifted 2×2×2 mesh, with the ions' part from the harmonic modes at Γ. One soft mode can dominate that part in a cell, so these are medians over every cell.", "known_error": "These weren't themselves checked against measurements. In 356 oxide cells both constants were a median 2% above those of a method in VASP, whose static constant erred by about 25% against measured oxides. That one was 1.6 to 1.8 times too high for five of nine films with much La or Zr, and only 0.4 to 0.6 of the four highest measured constants, those of Nb₂O₅, SrTa₂O₆, LaLuO₃ and a bismuth borate.", "electronic_dielectric_constant": 4.4, "static_dielectric_constant": 15.0, "mean_born_charges_e": {"In": 3.26, "O": -2.1, "Sn": 3.97, "Zn": 2.14}}, "notes_on_the_results": {"remarks": ["2 of the 6 melts showed Bragg peaks at first, and ended amorphous only when cooled again, faster."]}, "run_times": ["r²SCAN+rVV10 relaxation, perturbation theory with a field and Allen–Feldman sums in our DFT code, 6 runs (96 to 98 atoms): 560 to 704 s each on 16 vCPUs (AMD EPYC)."]}